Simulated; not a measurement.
{"formula": "TiNiZn3", "space_group": "Pm-3m", "property": "optical response and colour of a metal", "method": {"name": "r²SCAN", "program": "dft", "known_error": "In our tests on 21 metals, its reflectance near 633 nm missed the measured one by 4 percentage points in the median, but by 19 to 28 in copper, TiN and AuAl₂, and in an earlier test by 38 in VN."}, "notes": ["The spectrum is that of independent particles, without local fields or spin–orbit coupling. The free electrons' damping isn't calculated, but taken as 0.1 eV. The transitions between bands are smeared by 0.1 eV, and their lifetimes, which would smooth peaks and dips, are left out.", "A reflectance is a flat surface's at normal incidence, and the colour is that of its mirror reflection in daylight. They and ε are means over polarisations. The film is free-standing and has that mean ε, and the sunlight is AM1.5G. The sphere is far smaller than the wavelength, and a value for a range is a mean over photon energy. The dip is the lowest clear local minimum from 390 to 750 nm, and its place is only rough.", "The lowest plasmon is taken as the first energy at which ε₁ rises through zero with an ε₂ under 2, or under 5 if that zero is sharp. The strongest peak of energy loss can lie far higher. Over 8 eV ε₁ often grazes zero, so the plasmon can be many eV wide, and another zero could have counted. Its energy hasn't been tested against measurement."], "structure": {"cell": {"a": 5.895}, "sites": [["Ti", "3c", 0, 0.5, 0.5], ["Ni", "3d", 0.5, 0, 0], ["Zn", "1b", 0.5, 0.5, 0.5], ["Zn", "8g", 0.2245, 0.2245, 0.2245]], "relaxed_in": "r²SCAN", "starting_structure": "a calculated one from the Alexandria database"}, "values": {"unscreened_plasma_energy_of_free_electrons_eV": 2.84, "lowest_plasmon_eV": 13.76, "interband_onset_eV": null, "reflectance_percent": {"450 nm": 42, "550 nm": 51, "633 nm": 47, "650 nm": 48}, "permittivity_at_633_nm": {"ε1": 1.8, "ε2": 15}, "dip_in_reflectance": {"wavelength_nm": 450, "reflectance_percent": 42}, "interband_ε2": {"0.5 eV": 66, "0.75 eV": 54, "1 eV": 46, "1.25 eV": 37, "1.5 eV": 22, "2 eV": 16, "3 eV": 15, "5 eV": 9.4}, "colour_CIELAB": {"L*": 76, "a*": -5, "b*": 5, "C*": 7}, "sunlight_absorbed_by_an_opaque_piece_percent": 44, "daylight_through_a_10_nm_film_percent": 26, "absorption_of_a_small_sphere_in_water_um2_per_um3": {"400 to 700 nm": 16, "700 to 1350 nm": 5.4}, "mean_interband_ε2_from_800_to_2500_nm": 45}, "ground_state": {"method": "r²SCAN", "program": "dft", "energy_above_hull_meV_per_atom": 19, "magnetic_order": "none"}, "notes_on_the_results": {"notes": ["The mean ε₁ first rises through zero at 0.32 eV, but with an ε₂ of 55 that is too damped to count as a plasmon. The lowest zero that is sharp, or has little loss, is the plasmon at 13.76 eV.", "Up to 8 eV, the mean ε₂ of the transitions between bands has local peaks of 67 at 0.6 eV and 13 at 5.4 eV. It is already over 1 at 0.3 eV, the lowest energy that is looked at, so no onset is given. A clear window, in which it stays under 1 just above the plasmon, is looked for only where the plasmon lies under 5 eV.", "Between 0.5 and 5 eV, a small sphere of it in water absorbs with its most prominent peak at 4.36 eV, where its cross-section for each volume is 60 μm² per μm³ and ε is −0.60 + 6.5i. The sphere's plasmon needs ε₁ near −3.5 and a small ε₂."]}, "run_times": {"this_property": ["r²SCAN single point with independent-particle optics (15 atoms, 500 k-points, 194 bands, k·p interpolation between the k-points): 2.5 min on 4 vCPUs (Intel Xeon Platinum 8259CL)."]}}